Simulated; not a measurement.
{"formula": "V4O7F5", "space_group": "P1", "property": "orbital make-up of the electronic states", "method": {"name": "r²SCAN+U (U = 1 eV on V), with Löwdin's projections of the states", "program": "our DFT code", "known_error": "In our tests on eleven compounds of Cr to Ni, VASP's U, which acts on other orbitals than our DFT code's, gave the d states 1 to 9 points more of the valence edge, in one made the lowest empty state another band's, and moved the d states' centre up by up to 0.4 eV and the anion's p down by up to 0.6 in the five where those were compared, while another choice of orbitals often changes a share by 10 to 60% of itself."}, "notes": ["Our DFT code projects the states on free atoms' orbitals, made orthogonal by Löwdin's method, and our own script averages over energy, so counts and shares are approximate.", "A shell's centre is the mean energy of the middle 80% of its filled states, over all its element's atoms, and its marks are the means around their 10% and 90% points. Its count includes its share of the bonds, so a formally empty shell has one too.", "What a shell has below the lowest energy that is counted, as in the 2s bands of N, O and F, is left out, so its count can be short.", "Energies are from the valence-band top, and states are counted down to −12 eV. A shell may have gaps between its marks, so its centre is a mean and needn't be a level. Weight in a distant band can pull a mark far out, and the centre too.", "The U lowers the filled states of the shell that it acts on and raises the empty ones, so these figures depend on its size.", "The shares of the highest filled and the lowest empty state are means over any states that are degenerate with them. Those within 0.3 eV can differ, since a flatter band nearby can outweigh that state.", "The rest of the states lies in shells that aren't named, such as most elements' outer s, or in no orbital, as between the atoms. Most metals' empty p shells aren't projected on, so their neighbours' counts and shares take in part of that weight.", "The remaining notes are on the crystal's structure and ground state.", "r²SCAN+U can choose the wrong magnetic order, or give one to a crystal that really has none.", "A U can give moments to a compound with one d electron that really has none, as it does the metal SrVO₃, and VO₂, whose ions really pair."], "caution": "The crystal's structure or ground state is in some doubt; see the notes after the results.", "values": {"filled_shells": {"V 3d": {"electrons_per_atom": 2.8, "centre_eV": -4.24, "lower_mark_eV": -6.1, "upper_mark_eV": -1.4}, "O 2p": {"electrons_per_atom": 4.6, "centre_eV": -3.31, "lower_mark_eV": -5.5, "upper_mark_eV": -1.6}, "F 2p": {"electrons_per_atom": 5.6, "centre_eV": -4.52, "lower_mark_eV": -6.3, "upper_mark_eV": -2.6}}, "shares_within_0.3_eV_of_the_valence_band_top_percent": {"V 3d": 81, "F 2p": 13, "O 2p": 5, "the rest": 1}, "shares_within_0.3_eV_of_the_conduction_band_bottom_percent": {"V 3d": 82, "O 2p": 12, "F 2p": 4, "the rest": 2}, "shares_of_the_highest_filled_state_percent": {"V 3d": 81, "F 2p": 13, "O 2p": 5, "the rest": 1}, "shares_of_the_lowest_empty_state_percent": {"V 3d": 84, "O 2p": 10, "F 2p": 4, "the rest": 2}}, "structure": {"cell": {"a": 5.079, "b": 5.246, "c": 7.289, "alpha": 93.12, "beta": 90.36, "gamma": 90.22}, "sites": [["V", "1a", 0, 0, 0], ["V", "1a", 0.0077, 0.9885, 0.5118], ["V", "1a", 0.4973, 0.4892, 0.0225], ["V", "1a", 0.5709, 0.4863, 0.5179], ["O", "1a", 0.3317, 0.2329, 0.9554], ["O", "1a", 0.4446, 0.5233, 0.2411], ["O", "1a", 0.6259, 0.5128, 0.7363], ["O", "1a", 0.7475, 0.82, 0.0307], ["O", "1a", 0.7523, 0.2323, 0.4483], ["O", "1a", 0.8264, 0.7333, 0.4496], ["O", "1a", 0.9591, 0.0202, 0.735], ["F", "1a", 0.1313, 0.0226, 0.2479], ["F", "1a", 0.2453, 0.3274, 0.5328], ["F", "1a", 0.2484, 0.7254, 0.9413], ["F", "1a", 0.3337, 0.8272, 0.5324], ["F", "1a", 0.8326, 0.3308, 0.0443]], "relaxed_in": "r²SCAN+U (U = 1 eV on V)", "starting_structure": "a calculated one from the Materials Project"}, "ground_state": {"method": "r²SCAN+U", "program": "our DFT code", "energy_above_hull_meV_per_atom": 17, "magnetic_order": "antiferromagnetic"}, "notes_on_the_results": {"notes": ["The remaining notes are on the crystal's structure and ground state.", "Another structure of this formula, one from the Materials Project in space group P1 too but with its atoms arranged differently, lies 6 meV per atom below the crystal.", "The electrons with a U may settle in several states, and this is the lowest that a search found in this cell."]}, "run_times": {"this_property": ["Our DFT code, r²SCAN+U single point with density of states (32 atoms, 75 k-points, 484-point k-mesh for the density of states, spin-polarised): 6.0 min on 16 vCPUs (Intel Xeon)."]}}